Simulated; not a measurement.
{"formula": "Ag2Te", "space_group": "P2_12_12_1", "property": "optical response and colour of a metal", "method": {"name": "r²SCAN", "program": "dft", "known_error": "In our tests on 21 metals, its reflectance near 633 nm missed the measured one by 4 percentage points in the median, but by 19 to 28 in copper, TiN and AuAl₂, and in an earlier test by 38 in VN."}, "notes": ["The spectrum is that of independent particles, without local fields or spin–orbit coupling. The free electrons' damping isn't calculated, but taken as 0.1 eV. The transitions between bands are smeared by 0.1 eV, and their lifetimes, which would smooth peaks and dips, are left out.", "A reflectance is a flat surface's at normal incidence, and the colour is that of its mirror reflection in daylight. They and ε are means over polarisations. The film is free-standing and has that mean ε, and the sunlight is AM1.5G. The sphere is far smaller than the wavelength, and a value for a range is a mean over photon energy.", "r²SCAN puts the filled d bands of Ag too high, so any transitions from them begin too low, in a true metal by some tenths of an eV.", "The remaining notes are on the crystal's structure and ground state.", "r²SCAN puts Cu's and Ag's filled d levels too high, so such a compound's gap is typically 0.6 to 1.1 eV too narrow, and can close."], "caution": "Some of these results are doubtful; see the notes after them.", "values": {"unscreened_plasma_energy_of_free_electrons_eV": null, "polarisation_of_plasmon_and_onset": "none, as they are those of the mean ε", "lowest_plasmon_eV": null, "interband_onset_eV": null, "reflectance_percent": {"450 nm": 44, "550 nm": 46, "633 nm": 47, "650 nm": 47}, "permittivity_at_633_nm": {"ε1": 18, "ε2": 17}, "interband_ε2": {"0.5 eV": 4.2, "0.75 eV": 3.9, "1 eV": 3.7, "1.25 eV": 4.0, "1.5 eV": 5.5, "2 eV": 18, "3 eV": 15, "5 eV": 9.2}, "colour_CIELAB": {"L*": 73, "a*": 2, "b*": 2, "C*": 3}, "sunlight_absorbed_by_an_opaque_piece_percent": 58, "daylight_through_a_10_nm_film_percent": 25, "width_of_hyperbolic_range_eV": 0.0, "absorption_of_a_small_sphere_in_water_um2_per_um3": {"400 to 700 nm": 9.8, "700 to 1350 nm": 1.5}, "mean_interband_ε2_from_800_to_2500_nm": 4.1}, "structure": {"cell": {"a": 4.503, "b": 7.761, "c": 7.94}, "sites": [["Ag", "4a", 0.1175, 0.1689, 0.0971], ["Ag", "4a", 0.1177, 0.1386, 0.7329], ["Te", "4a", 0.1021, 0.5352, 0.088]], "relaxed_in": "r²SCAN", "starting_structure": "a calculated one from the Alexandria database"}, "ground_state": {"method": "r²SCAN", "program": "dft", "energy_above_hull_meV_per_atom": 8, "magnetic_order": "none"}, "notes_on_the_results": {"notes": ["In this method it is a semimetal, whose few free carriers depend on how the Fermi level is smeared. Their plasma energy comes out about 0.5 eV (0.4 along a, 0.5 along b and 0.4 along c), which is too rough to count as a value, and the plasmon gets none either.", "Up to 8 eV, the mean ε₂ of the transitions between bands has a local peak of 19 at 2.1 eV. It is already over 1 at 0.3 eV, the lowest energy that is looked at, so no onset is given.", "At 633 nm, depending on the polarisation, it reflects 43% along a, 50% along b and 49% along c, a contrast of 6 points by the unrounded values.", "The absorption of a small sphere of it in water has no strong, clear peak between 0.5 and 5 eV, but rises to 52 μm² per μm³ by 5 eV. The sphere's plasmon needs ε₁ near −3.5 and a small ε₂.", "From 4.58 eV to 5.51 eV, ε₁ is negative for one polarisation and positive for another, and that is the widest of several such stretches. But to count as hyperbolic it has to be larger in size than ε₂ in both, and no such range is 0.05 eV wide. Within that stretch it comes nearest at 4.94 eV, where ε is −1.4 + 10i along a, 1.0 + 8.1i along b and −0.59 + 9.4i along c.", "The remaining notes are on the crystal's structure and ground state.", "The crystal lies 8 meV per atom above another structure of this formula, one from our own calculations in space group P2_1/c."]}, "run_times": {"this_property": ["r²SCAN single point with independent-particle optics (12 atoms, 224 k-points, 112-point k-mesh for the optics, 187 bands, k·p interpolation between the k-points): 2.5 min on 4 vCPUs (AMD EPYC)."]}}